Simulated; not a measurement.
{"formula": "Ta5Si3", "space_group": "I4/mcm", "property": "pair of antisites", "of": {"defect": "Si and Ta on each other's sites", "charge": 0}, "method": {"name": "r²SCAN supercell, relaxed in a fixed cell", "program": "dft", "known_error": "It wasn't checked against measurement; in seven tests a larger cell changed it by up to 0.34 eV, and may change it by more where the two atoms aren't neighbours or leave their sites."}, "notes": ["Two nearby atoms of unlike elements, from among Si and Ta, were exchanged in a supercell of 48 atoms that repeats every 10.0 Å, and all atoms were relaxed in the fixed cell.", "An element's sites are numbered in the order in which the structure lists them.", "The values leave out spin–orbit coupling.", "The remaining notes are on the crystal's structure and ground state.", "A real form can lie above another if it is made at high pressure or temperature. DFT can also misrank two forms, as r²SCAN puts rutile above anatase, and hcp Co above bcc."], "caution": "The crystal's structure or ground state is in some doubt; see the notes after the results.", "values": {"energy_to_exchange_two_nearby_atoms_eV": 3.65}, "structure": {"cell": {"a": 9.957, "c": 5.094}, "sites": [["Ta", "4b", 0, 0.5, 0.25], ["Ta", "16k", 0.0751, 0.2198, 0], ["Si", "4a", 0, 0, 0.25], ["Si", "8h", 0.1653, 0.6653, 0]], "relaxed_in": "r²SCAN", "starting_structure": "a measured one from the Crystallography Open Database"}, "ground_state": {"method": "r²SCAN", "program": "dft", "energy_above_hull_meV_per_atom": 53, "magnetic_order": "none"}, "notes_on_the_results": {"notes": ["The cheapest pair is Si2–Ta1 (2.65 Å), whose exchange takes 3.65 eV.", "The mean distance to the atoms that were nearest to each site goes from 2.76 to 2.80 Å with Ta on Si2's site (1 Si and 9 Ta, which end at 2.53 to 2.98 Å) and from 2.62 to 2.62 Å with Si on Ta1's site (3 Ta and 3 Si, which end at 2.45 to 2.95 Å).", "The final run's finer k-points raised the swap's energy by 0.09 eV, which is included. A learned potential (PET-OMat) gave DFT its first guesses. It also pushed the atoms around this pair to look for other minima, and the lowest that it reached in that way led DFT to the same energy as another starting structure. Also relaxed: Si2–Ta2 (2.65 Å), 0.41 eV higher; Si2–Ta2 (2.64 Å), 0.44 eV higher; Si1–Ta2 (2.64 Å), 0.95 eV higher; Si2–Ta2 (2.93 Å), 1.04 eV higher. That comparison is only on the relaxation's coarser k-points. Further pairs were relaxed only with that potential, which puts Si1–Ta1 (4.98 Å) higher, though it can misrank them, but can't rule out Si1–Ta1 (5.59 Å).", "The remaining notes are on the crystal's structure and ground state.", "The crystal lies 53 meV per atom above another structure of this formula, a measured one (COD 1528331) in space group I4/mcm too but with its atoms arranged differently.", "Spin–orbit coupling takes the ground state's density of states at the Fermi level from 0.42 to 0.33 per eV per atom."]}, "run_times": {"this_property": ["The learned potential PET-OMat, relaxations of a supercell with an antisite pair (48 atoms, 7 defect positions): 33 s on 16 vCPUs (AMD EPYC).", "r²SCAN relaxation in a fixed cell, 7 runs (48 atoms, 3×3×3 k-mesh): from 38 s (5 steps) to 73 s (7 steps) on 16 vCPUs (AMD EPYC), summing to 6.3 min.", "r²SCAN single point, 14 runs: from 37 s (48 atoms, 3×3×3 k-mesh, spin-polarised) to 2.2 min (48 atoms, 200 k-points) on 16 vCPUs, summing to 19 min.", "r²SCAN single point (16 atoms, 81 k-points): 8 s on 4 vCPUs (AMD EPYC).", "Together these used 7.0 vCPU-hours.", "Its runs, timed or not, include those on the perfect crystal."]}}